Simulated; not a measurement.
{"material": "amorphous Si₅₀Sr₃₂Zr₁₈ oxynitride with 35% N", "family": "silicate glasses and oxynitrides", "design": {"base": "Si", "second": "Sr", "second_percent": 32, "third": "Zr", "third_percent": 18, "fourth": null, "fourth_percent": 0, "nitrogen": 35}, "nominal_atomic_percent": {"N": 20.6, "O": 38.25, "Si": 20.58, "Sr": 13.17, "Zr": 7.41}, "method": "One cell of this glass, which learned potentials quenched from the melt and DFT then relaxed. One cell's values scatter about the glass's. Springs kept the hot anions from pairing. So fast a quench leaves more disorder than a real glass has, and the composition may really crystallise or unmix. VASP then calculated the cells in r²SCAN+rVV10 at one k-point, without spin. A cell counts as relaxed if no force is over 0.15 eV/Å. A learned potential proposes how the ions follow a strain or a field, and directions in which it slides are pinned. That can leave one cell's modulus a fifth too high. The moduli are Voigt's averages, an upper bound. Neighbours are counted within 1.32 times the cation's usual distance to its three nearest anions, and their means are over the cations. The mean bond length averages each kind of bond's median. The formation energy is from the elements' crystals and molecules, whose runs had their own cutoff and k-meshes, with no correction. The electrons' responses are plain r²SCAN's. The spectrum is of independent electrons on a finer mesh, with the empty bands raised by HSE06's shift. Tauc's line is fitted where α is 30,000 to 200,000 per cm, and no gap is given where it ends well below the cells' lowest transitions. The index is at 633 nm, from ε∞ in a finite field, with that spectrum's dispersion.", "check_against_measurements": {"summary": "Against measurements on dense films and bulk glasses of oxides and oxynitrides, this method's mean error, and its root-mean-square error in a change, were: density 1% low and 5% (45 cases); Young's modulus 18% low and 21% (29 cases); index 1% high and 3% (34 cases); dielectric constant κ 3% low and 37% (76 cases); Tauc gap 13% low and 23% (31 cases, and 1 with no value). Over amorphous materials of all sorts, they were 1% high and 2% for 50 bond lengths, and 1% high and 13% for 53 coordination numbers. No formation energy or thermal conductivity was compared.", "properties": {"density": {"bar": "met", "least_change_taken_as_resolved": "12%"}, "Young's modulus": {"bar": "missed, with an error in a change of 21% (23% among films), against a bar of 11% and 64% for predicting no change", "least_change_taken_as_resolved": "26%"}, "refractive index": {"bar": "missed, with an error in a change of 4.1% among films, against a bar of 3.5% and 19% for predicting no change", "least_change_taken_as_resolved": "7%"}, "dielectric constant κ": {"bar": "missed, with an error in a change of 37% (45% among films), against a bar of 15% and 90% for predicting no change", "least_change_taken_as_resolved": "45%"}, "Tauc gap": {"bar": "missed, with an error in a change of 23%, against a bar of 9% and 39% for predicting no change", "least_change_taken_as_resolved": "26%"}, "mean bond length": {"bar": "missed, with an error in a change of 2.7% among films, against a bar of 2% and 22% for predicting no change", "least_change_taken_as_resolved": "4%"}, "mean coordination number": {"bar": "missed, with an error in a change of 13% (15% among films), against a bar of 10% and 69% for predicting no change", "least_change_taken_as_resolved": "17%"}}}, "atoms_in_the_cell": {"N": 20, "O": 37, "Si": 20, "Sr": 13, "Zr": 7}, "density_g_per_cm3": 3.99, "youngs_modulus_gpa": 92.363, "mean_coordination": 5.375, "mean_bond_length_angstrom": 2.216, "formation_energy_ev_per_atom": -2.561, "bulk_modulus_gpa": 85.517, "shear_modulus_gpa": 34.986, "failures": [], "structure_from_the_learned_potential": {"cubic_cell_side_angstrom": 11.04, "positions_angstrom": {"N": [[10.145, 2.126, 9.721], [10.591, 6.116, 3.174], [8.152, 1.479, 0.678], [1.089, 7.833, 9.934], [8.178, 5.721, 2.356], [3.349, 3.101, 7.802], [1.19, 0.961, 3.806], [1.38, 4.224, 9.63], [10.275, 6.031, 0.404], [1.422, 5.983, 5.163], [4.911, 9.251, 1.862], [9.148, 4.051, 7.681], [3.631, 4.104, 0.349], [9.686, 3.659, 1.583], [4.601, 7.442, 4.491], [10.904, 6.517, 7.633], [5.542, 5.318, 1.874], [7.013, 3.1, 2.81], [6.702, 5.597, 4.497], [5.452, 6.87, 6.887]], "O": [[1.684, 8.091, 7.177], [7.331, 8.019, 5.323], [3.393, 4.096, 3.242], [4.091, 0.626, 8.263], [0.012, 8.616, 1.214], [5.78, 10.645, 6.841], [0.097, 3.666, 4.244], [7.115, 8.101, 2.609], [9.69, 8.857, 4.252], [2.108, 9.54, 4.417], [3.894, 0.373, 4.192], [2.518, 5.679, 7.615], [10.601, 9.307, 8.136], [1.444, 1.042, 7.887], [0.87, 3.691, 6.989], [6.446, 4.817, 8.348], [4.801, 2.545, 5.339], [6.953, 1.366, 5.313], [9.731, 10.619, 10.264], [3.821, 10.34, 10.731], [6.016, 7.219, 9.462], [7.313, 9.634, 0.589], [2.601, 10.604, 1.966], [9.445, 8.103, 10.102], [9.324, 1.657, 3.18], [9.817, 1.097, 6.457], [6.95, 2.361, 8.339], [3.256, 6.44, 1.749], [2.581, 1.829, 10.162], [8.166, 6.602, 7.734], [8.01, 9.739, 8.377], [1.101, 3.201, 0.931], [8.163, 4.171, 10.183], [10.793, 0.873, 1.031], [9.633, 5.609, 5.521], [6.905, 10.728, 3.145], [4.906, 0.962, 1.64]], "Si": [[0.026, 5.278, 4.538], [4.114, 10.613, 1.238], [2.263, 3.332, 10.832], [6.502, 6.452, 8.1], [9.574, 1.099, 10.914], [1.357, 6.482, 6.718], [6.058, 6.998, 5.324], [9.441, 5.691, 7.225], [6.811, 4.863, 2.926], [0.48, 7.953, 8.39], [3.857, 4.825, 1.874], [7.717, 3.801, 8.647], [2.035, 4.134, 8.063], [10.808, 7.602, 11.018], [2.863, 1.634, 8.52], [9.753, 5.364, 1.919], [8.437, 2.474, 2.004], [2.448, 10.91, 3.595], [9.303, 9.478, 9.204], [6.568, 9.579, 2.009]], "Sr": [[8.638, 3.043, 5.16], [2.325, 2.656, 5.126], [1.481, 7.645, 3.021], [3.964, 9.227, 6.056], [7.603, 6.819, 0.174], [7.915, 10.252, 5.91], [1.38, 10.49, 10.744], [3.31, 6.405, 10.128], [5.855, 9.836, 9.405], [5.89, 2.773, 0.176], [4.183, 4.98, 5.61], [9.398, 10.229, 2.193], [0.204, 10.251, 5.734]], "Zr": [[10.668, 2.222, 7.777], [5.7, 1.414, 3.708], [5.021, 7.318, 2.607], [10.372, 4.029, 10.582], [8.605, 7.131, 3.965], [5.56, 1.56, 6.968], [0.2, 2.254, 2.568]]}}, "structure_relaxed_by_dft": {"cubic_cell_side_angstrom": 11.015, "positions_angstrom": {"N": [[10.124, 2.13, 9.698], [10.574, 6.095, 3.171], [8.122, 1.472, 0.675], [1.1, 7.821, 9.921], [8.158, 5.711, 2.352], [3.33, 3.094, 7.78], [1.166, 0.948, 3.823], [1.369, 4.219, 9.61], [10.259, 6.016, 0.407], [1.439, 5.974, 5.15], [4.9, 9.249, 1.855], [9.122, 4.034, 7.669], [3.633, 4.091, 0.333], [9.668, 3.652, 1.585], [4.602, 7.422, 4.471], [10.882, 6.503, 7.622], [5.523, 5.301, 1.881], [7.002, 3.096, 2.808], [6.705, 5.564, 4.514], [5.43, 6.858, 6.873]], "O": [[1.688, 8.081, 7.163], [7.322, 7.999, 5.323], [3.361, 4.077, 3.219], [4.079, 0.612, 8.229], [11.013, 8.608, 1.219], [5.771, 10.614, 6.815], [0.095, 3.65, 4.246], [7.1, 8.085, 2.609], [9.688, 8.823, 4.246], [2.116, 9.515, 4.409], [3.88, 0.393, 4.179], [2.52, 5.67, 7.608], [10.575, 9.289, 8.112], [1.432, 1.031, 7.849], [0.853, 3.696, 6.968], [6.42, 4.788, 8.305], [4.804, 2.552, 5.316], [6.948, 1.369, 5.316], [9.708, 10.594, 10.231], [3.803, 10.329, 10.693], [5.979, 7.18, 9.458], [7.315, 9.606, 0.582], [2.584, 10.588, 1.955], [9.429, 8.071, 10.071], [9.304, 1.653, 3.168], [9.783, 1.091, 6.43], [6.931, 2.336, 8.365], [3.235, 6.431, 1.734], [2.564, 1.819, 10.132], [8.143, 6.582, 7.733], [7.973, 9.696, 8.357], [1.092, 3.203, 0.924], [8.125, 4.178, 10.174], [10.763, 0.872, 1.02], [9.628, 5.596, 5.523], [6.895, 10.713, 3.136], [4.888, 0.978, 1.637]], "Si": [[0.043, 5.263, 4.531], [4.099, 10.602, 1.228], [2.259, 3.326, 10.802], [6.477, 6.432, 8.084], [9.539, 1.094, 10.879], [1.36, 6.469, 6.706], [6.049, 6.976, 5.316], [9.421, 5.675, 7.222], [6.797, 4.852, 2.929], [0.486, 7.939, 8.379], [3.845, 4.81, 1.858], [7.698, 3.787, 8.638], [2.022, 4.127, 8.046], [10.792, 7.584, 10.998], [2.852, 1.62, 8.489], [9.733, 5.35, 1.92], [8.415, 2.473, 1.994], [2.435, 10.89, 3.585], [9.275, 9.448, 9.18], [6.557, 9.562, 2.001]], "Sr": [[8.62, 3.05, 5.132], [2.325, 2.64, 5.12], [1.463, 7.646, 3.013], [3.96, 9.206, 6.049], [7.596, 6.813, 0.174], [7.915, 10.235, 5.906], [1.361, 10.484, 10.712], [3.329, 6.396, 10.091], [5.824, 9.815, 9.38], [5.882, 2.76, 0.135], [4.176, 4.961, 5.606], [9.385, 10.216, 2.212], [0.226, 10.228, 5.733]], "Zr": [[10.634, 2.214, 7.746], [5.693, 1.418, 3.696], [4.996, 7.305, 2.582], [10.365, 4.018, 10.565], [8.589, 7.109, 3.972], [5.555, 1.555, 6.953], [0.207, 2.24, 2.56]]}}, "run_times": ["melt and quench on the learned potential PET-MAD-S 1.6 (with VASP's single points, to correct its pressure), 6 runs (97 to 98 atoms): 3,590 to 8,486 s each on 4 vCPUs (AMD EPYC, Intel Xeon).", "r²SCAN+rVV10 relaxation in VASP, 6 runs (97 to 98 atoms): 226 to 528 s each on 16 vCPUs (AMD EPYC, Intel Xeon).", "r²SCAN response to a field in VASP, 4 runs (97 to 98 atoms): 1,171 to 3,349 s each on 16 vCPUs (AMD EPYC).", "r²SCAN+rVV10 force constants in VASP, 4 runs (97 to 98 atoms): 349 to 572 s each on 16 vCPUs (AMD EPYC, Intel Xeon).", "r²SCAN+rVV10 elastic constants in VASP, 6 runs (97 to 98 atoms): 576 to 1,194 s each on 16 vCPUs (AMD EPYC, Intel Xeon).", "HSE06 levels in VASP, 4 runs (97 to 98 atoms): 124 to 338 s each on 16 vCPUs (AMD EPYC, Intel Xeon).", "r²SCAN optical spectrum in VASP, 4 runs (97 to 98 atoms): 462 to 1,026 s each on 16 vCPUs (AMD EPYC, Intel Xeon)."]}